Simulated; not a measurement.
{"formula": "Fe2Pd8Al", "space_group": "C2/m", "property": "Bader charges", "method": {"name": "r²SCAN, with Bader's analysis of the density", "program": "our DFT code", "known_error": "In our tests on over 100 crystals, our DFT code's and VASP's mean charges of an element differed by 0.01 e in the median, and by about 0.3 e at most, in perchlorates, where our DFT code's match a calculation with all the electrons."}, "notes": ["Sites are numbered by element in the order of the structure's list, and are given only where an element's atoms differ by 0.05 e or more.", "A Bader charge is not an oxidation state: in a salt it's usually smaller, and in an alloy it also counts how the atoms share the space.", "Our own script averages the atoms' charges, and gives any maximum of the density on a bond between two like atoms of a non-metal or metalloid to those atoms.", "Electrons between the atoms, as in an electride, count as an atom's unless the density has a maximum there.", "The remaining notes are on the crystal's structure and ground state.", "r²SCAN puts the magnetic metals Cr, Fe and Co too low in energy beside many of their compounds, so one that has been made can seem unstable, most of all where that element is among its competing phases.", "r²SCAN can give a metal moments that are too large, or that the real one lacks, and can choose the wrong order."], "values": {"mean_charges_e": {"Fe": 0.8, "Pd": -0.42, "Al": 1.77}, "charges_of_unlike_sites_e": {"Pd1": -0.39, "Pd2": -0.46, "Pd3": -0.39, "Pd4": -0.45}, "mean_basin_volumes_Å3": {"Fe": 10.6, "Pd": 16.3, "Al": 7.2}}, "structure": {"cell": {"a": 13.69, "b": 3.982, "c": 6.039, "beta": 105.45}, "sites": [["Fe", "4i", 0.2785, 0, 0.3499], ["Pd", "4i", 0.0986, 0, 0.4596], ["Pd", "4i", 0.1777, 0, 0.9229], ["Pd", "4i", 0.3514, 0, 0.7936], ["Pd", "4i", 0.4579, 0, 0.2612], ["Al", "2a", 0, 0, 0]], "relaxed_in": "r²SCAN", "starting_structure": "a calculated one from the Alexandria database"}, "ground_state": {"method": "r²SCAN", "program": "our DFT code", "energy_above_hull_meV_per_atom": 29, "magnetic_order": "ferromagnetic"}, "run_times": {"this_property": ["Our DFT code, r²SCAN single point with Bader charges (11 atoms, 640 k-points, spin-polarised): 85 s on 16 vCPUs (AMD EPYC)."]}}